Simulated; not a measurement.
{"formula": "Au5Zn2", "space_group": "Ibam", "property": "orbital make-up of the electronic states", "method": {"name": "r²SCAN, with Löwdin's projections of the states", "program": "our DFT code", "known_error": "In our tests on 61 crystals, our DFT code and VASP agreed within 0.05 eV on a centre and 1 point on a share nine times in ten, but another choice of orbitals often changes a share by 10 to 60% of itself, and typically moves a centre by 0.1 eV, or by 0.3 for an early metal's d and 0.7 for a metal's p."}, "notes": ["Our DFT code projects the states on free atoms' orbitals, made orthogonal by Löwdin's method, and our own script averages over energy, so counts and shares are approximate.", "A shell's centre is the mean energy of the middle 80% of its filled states, over all its element's atoms, and its marks are the means around their 10% and 90% points. Its count includes its share of the bonds, so a formally empty shell has one too.", "In our tests against measurement (in arXiv:1505.05245 and arXiv:2007.11150), r²SCAN put the d states of Zn and Cd 1.6 to 3.2 eV too high.", "Energies are from the Fermi level, and states are counted down to −12 eV, or −17 for Zn 3d. A shell may have gaps between its marks, so its centre is a mean and needn't be a level. Weight in a distant band can pull a mark far out, and the centre too.", "Densities of states are of both spins, and are converged to about 5%, except beside narrow peaks and in dips. Those at the Fermi level are averaged over about 0.1 eV, so beside a steep edge they take in its tail.", "These states are calculated without spin–orbit coupling, which would split Au 5d."], "caution": "Some of these results are doubtful; see the notes after them.", "values": {"filled_shells": {"Au 5d": {"electrons_per_atom": 9.8, "centre_eV": -4.65, "lower_mark_eV": -6.7, "upper_mark_eV": -3.0}, "Zn 3d": {"electrons_per_atom": 10.0, "centre_eV": -7.74, "lower_mark_eV": -8.0, "upper_mark_eV": -6.5}}, "states_at_the_fermi_level_per_eV_per_atom": 0.23, "mean_states_per_eV_per_atom_in_ranges_from_the_fermi_level": {"−1.5 to 0 eV": 0.26, "−0.3 to 0 eV": 0.25, "0 to 0.3 eV": 0.24, "0 to 1.5 eV": 0.26}, "shares_at_the_fermi_level_percent": {"Au 5d": 19, "Zn 3d": 1, "the rest": 81}, "states_at_the_fermi_level_per_eV_per_atom_of_its_element": {"Au 5d": 0.059, "Zn 3d": 0.005}}, "structure": {"cell": {"a": 6.806, "b": 12.554, "c": 5.515}, "sites": [["Au", "4a", 0, 0, 0.25], ["Au", "8g", 0, 0.2309, 0.25], ["Au", "8j", 0.1571, 0.4134, 0], ["Zn", "8j", 0.2269, 0.6223, 0]], "relaxed_in": "r²SCAN", "starting_structure": "a calculated one from the Alexandria database"}, "ground_state": {"method": "r²SCAN", "program": "our DFT code", "energy_above_hull_meV_per_atom": 19, "magnetic_order": "none"}, "notes_on_the_results": {"notes": ["Within 1.5 eV of the Fermi level the density of states, per eV and atom and averaged over about 0.1 eV, is highest (0.30) at +1.25 eV. Within 1.5 eV of the Fermi level it is lowest (0.22) at +0.70 eV.", "The rest of the states lies in shells that aren't named, such as most elements' outer s, or in no orbital, as between the atoms. At the Fermi level it is so large that the named shells are a poor description. Most metals' empty p shells aren't projected on, so their neighbours' counts and shares take in part of that weight."]}, "run_times": {"this_property": ["Our DFT code, r²SCAN single point with density of states (14 atoms, 7×7×7 k-mesh, 13×13×13 k-mesh for the density of states): 1.7 min on 16 vCPUs (Intel Xeon)."]}}